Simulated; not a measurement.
{"subject": "A step of wet etching: the W–O bond of WO₂(OH)–OWO₂OH, attacked in water by H₃PO₄, with 4 further water molecules", "context": "The cluster is a free molecule that stands for one site of WO₃, as on the metal in an oxidising bath, with no lattice to hold it. A metal starts with at most four neighbours here, fewer than it has in many solids, and so may react far more easily than its film. Its levels include its uptake of water, which is taken to be fast, so they aren't like for like with a nonmetal's. It can take up only the case's own few waters, which it shares with any second metal, so it may still have too few. The etchant is met in hot phosphoric acid. Clusters and etchants are crossed systematically, so this needn't be a workable etch, and one step's rate isn't a film's etch rate.", "cluster_smiles": "[O]=[W](=[O])([OH])[O:2][W:1](=[O])(=[O])[OH]", "etchant_smiles": "[OH:3]P(O)(O)=O", "numbered_atoms": "1 is the centre, 2 leaves it, and 3 or an atom like it attacks. Protons on N, O, S and halogens are free to move, so the names are of the starting forms.", "total_charge": 0, "method": {"search": "A learned potential (OrbMol-v2), with a correction for the solvent that we fitted to DFT, searched at random for the complexes, intermediates and saddles, with protons passing directly or by way of the other molecules. It kept only paths on which the named etchant breaks the named bond, though a water may bind the centre too, and which leave the cluster's other bonds whole. So an attack by another of the molecules, on another bond or on a capping group may be faster. It also left out structures with a further bridge to a metal, which can be much lower. Most of that search ran on a quicker network that we taught to copy the potential, which then refined the lowest. A second search tried more of the waters on each metal, and other ways of sharing them and their protons, at the minima and saddles of the likelier paths, and a third did so again at those that then seemed to decide the barrier. DFT converged those that seemed clearly lower, and ωB97M-V chose among them. B3LYP-D4 binds each of a metal's ligands about 10 kJ/mol more weakly than ωB97M-V. That, and its liking for H₃O⁺, were then allowed for in choosing those forms, the paths and the side wells. All structures are closed shells, so no path by way of radicals, or of the solid's own electrons and holes, was searched.", "structures_and_vibrations": "B3LYP-D4 in PySCF, in a C-PCM continuum of water with SMD's radii (but at least 2 Å for metals), then converged the lowest candidates, followed each saddle downhill to both its ends by relaxations in short steps, and gave the vibrations, by differences of its forces. Its basis is def2-SVP on H to F, and def2-TZVP on heavier atoms without the main groups' f functions, with diffuse functions on N, chalcogens and halogens. Every structure, vibration and energy here is from DFT or beyond. ", "energies": "Final energies are single points by PySCF, in the def2-TZVPD basis with density fitting, in SMD's continuum of water at 25 °C, with SMD18's radii for Br and I and at least 2 Å for each metal. Elements past Kr have def2's scalar-relativistic core potentials, and there is no other relativity, no spin–orbit coupling and no counterpoise correction. The second continuum is C-PCM, with 1.2 times the van der Waals radii (1.32 Å for H, and at least 2.4 Å for metals) and no surface tensions. The values in a vacuum are on the same structures. There most ions with two or more negative charges don't bind their last electrons, which only the basis holds in. CCSD(T) is a composite estimate of its basis limit in a vacuum, with ωB97M-V's solvation energy added: Hartree–Fock in quadruple zeta, MP2's correlation extrapolated from triple and quadruple zeta (both by PySCF), and Psi4's DLPNO-CCSD(T) less its local MP2 in triple zeta, with its normal cut-offs, but for a tight one on pairs and looser ones on triples. The bases are jun-cc-pV(n+d)Z for H, B to F and Al to Cl, cc-pwCVnZ for the d block, and aug-cc-pwCVnZ less its highest diffuse shell for the heavier p block, with core potentials from Cu on. The d block's outer cores and the heavier p block's d shells are correlated, and other cores are frozen. On 14 small reactions of ours, the local approximation was 0.014 eV (0.6% of their mean size) from canonical CCSD(T) on average, and at most 0.04 eV (3%), and bound every complex a little too weakly.", "charges_and_bond_orders": "Charges, Wiberg's bond orders (both in intrinsic atomic orbitals) and frontier levels are ωB97M-V's in SMD. Atoms are numbered by their lines in that point's own structure, and angles are in degrees.", "free_energies": "A free energy adds to each method's energy the zero-point and thermal terms of a rigid rotor and harmonic oscillator, with Grimme's free-rotor entropy for soft modes, at 1 mol/L. Each state is the lowest arrangement that was found for it, with no symmetry number or entropy of conformers, so values are for one bond. Changes of conformer and of hydrogen bonds, the moves of protons away from an intermediate's centre or within the reactants' and products' complexes, and a metal's uptake of water are all taken to be fast.", "barriers_and_rates": "The barrier is the largest rise in free energy along the path, from the separate reactants, their complex, or any intermediate that is reached before that rise's top. B3LYP-D4, with estimated thermal terms, judges which minima off the path are so reached. But where such a minimum seemed deep enough to raise the barrier, and its way in lay within about 30 kJ/mol of that top, ωB97M-V at 25 °C settles it for all methods. Every method's barrier is along the path that is lowest by ωB97M-V, which needn't be its own lowest. Rates are Eyring's, with no tunnelling or recrossing. The continuum is that of pure water at 25 °C at every temperature, which is a rough stand-in for a hot or concentrated bath, and its own entropy is counted in the energy. Bringing molecules together costs a gas's entropy here, so a barrier from the separate reactants probably grows too fast with temperature, by roughly 15 kJ/mol in 100 K, and these rates give no reliable activation energy."}, "known_errors": "These calculations missed their check against measurements, in every method. On 31 measured rates of molecules in water, ωB97M-V's barriers are 13 kJ/mol (17%) off on average, which is over a hundredfold in rate. It orders 49 of 53 clearly different pairs of molecules' rates rightly, but its differences are about as far off as the measured ones are large. Against 19 etch rates of Si, Ge and their compounds, each taken as one site's barrier, it's 27 kJ/mol (30%) off, and orders only 16 of 21 clear pairs rightly, so it doesn't predict selectivities. Its 22 activation energies are 30 kJ/mol (51%) too low on average. No molecule tested an oxidation, fluoride's attack on Si, or any bond of Si or Ge but Si–O, and nothing tested HfO₂, ZrO₂, a low-k film or any III–V compound but AlN. For metals, ωB97M-V's barriers are 15 kJ/mol (29%) too low on average for eight exchanges on dissolved Al and Ga. Against nine etch rates of metals' oxides they are 44 (54%) too low, and order only 8 of 14 clear pairs rightly. In our own tests, three new searches in place of the one, with an earlier and less thorough way of following them up, moved 102 barriers by 4 kJ/mol (6%) on average, 13 of them by over 10, and by at most 26. Converging and vibrating the structures again in a triple-zeta basis on every atom moved 21 smaller cases' barriers by 1.2 kJ/mol (1.4%) on average, and by at most 4. The forces leave out the grid's response. Adding it, on a finer grid, moved 34 structures' free energies by 0.3 kJ/mol on average (0.4% of a typical barrier), and by at most 3.", "separate_reactants": {"about": "The zero of every level is the cluster alone at 1 mol/L, and the etchant together with its waters at 1 mol/L, each in the continuum. Its metal has taken up no more water there, so the other levels include any that it then binds.", "cluster": {"centre": "W6", "centre's_charge": 2.16, "centre's_neighbours": [{"atoms": "W6–O5", "group": "O(W), which leaves", "length_ang": 1.892, "bond_order": 0.8, "charge": -0.81, "hydrogen_bonds_accepted": 0}, {"atoms": "W6–O7", "group": "OH", "length_ang": 1.877, "bond_order": 0.91, "charge": -0.78, "hydrogen_bonds_accepted": 0, "angle_from_the_leaving_atom": 113}, {"atoms": "W6–O8", "group": "O", "length_ang": 1.726, "bond_order": 1.68, "charge": -0.71, "hydrogen_bonds_accepted": 0, "angle_from_the_leaving_atom": 110}, {"atoms": "W6–O9", "group": "O", "length_ang": 1.725, "bond_order": 1.69, "charge": -0.71, "hydrogen_bonds_accepted": 0, "angle_from_the_leaving_atom": 109}], "highest_filled_eV": -11.31, "lowest_empty_eV": 0.129, "imaginary_modes_counted_as_real_per_cm": ["20i"]}, "etchant_with_its_waters": {"molecules": "H₃PO₄ + 4 H₂O", "highest_filled_eV": -11.133}}, "mechanism": "binding first: the metal takes a new group, beside its waters or in place of one, and the bond breaks afterwards", "lowest_path_found": [{"point": "the reactants' complex", "molecules": "W₂H₁₀O₁₁ + H₃PO₄", "free_energy_at_25_C_kJ_per_mol": {"ωB97M-V": -55.1, "PBE0-D3(BJ)": -38.7, "r²SCAN-D4": -60.3, "LC-ωPBE-D3(BJ)": -59.0, "ωB97M-V in C-PCM": -99.3}, "energy_without_thermal_terms_by_ωB97M-V_kJ_per_mol": -134.6, "centre": "W6", "centre's_charge": 2.08, "centre's_neighbours": [{"atoms": "W6–O5", "group": "O(W), which leaves", "length_ang": 1.895, "bond_order": 0.8, "charge": -0.81, "hydrogen_bonds_accepted": 0}, {"atoms": "W6–O7", "group": "O", "length_ang": 1.746, "bond_order": 1.59, "charge": -0.73, "hydrogen_bonds_accepted": 1, "angle_from_the_leaving_atom": 97}, {"atoms": "W6–O9", "group": "OH", "length_ang": 1.928, "bond_order": 0.79, "charge": -0.82, "hydrogen_bonds_accepted": 0, "angle_from_the_leaving_atom": 150}, {"atoms": "W6–O15", "group": "OH₂", "length_ang": 2.329, "bond_order": 0.22, "charge": -0.73, "hydrogen_bonds_accepted": 0, "angle_from_the_leaving_atom": 76}, {"atoms": "W6–O17", "group": "O", "length_ang": 1.756, "bond_order": 1.52, "charge": -0.72, "hydrogen_bonds_accepted": 1, "angle_from_the_leaving_atom": 99}, {"atoms": "W6–O18", "group": "OH₂", "length_ang": 2.329, "bond_order": 0.22, "charge": -0.73, "hydrogen_bonds_accepted": 0, "angle_from_the_leaving_atom": 80}]}, {"point": "saddle 1", "what": "Between the two ends of its descents, W6–O12 forms.", "unstable_mode_per_cm": "23i", "that_mode_mostly_changes": ["W6–O12"], "free_energy_at_25_C_kJ_per_mol": {"ωB97M-V": -16.8, "PBE0-D3(BJ)": -4.3, "r²SCAN-D4": -21.7, "LC-ωPBE-D3(BJ)": -20.8, "ωB97M-V in C-PCM": -52.2}, "energy_without_thermal_terms_by_ωB97M-V_kJ_per_mol": -106.6, "centre": "W6", "centre's_charge": 2.06, "centre's_neighbours": [{"atoms": "W6–O5", "group": "O(W), which leaves", "length_ang": 1.877, "bond_order": 0.84, "charge": -0.82, "hydrogen_bonds_accepted": 0}, {"atoms": "W6–O7", "group": "O", "length_ang": 1.725, "bond_order": 1.7, "charge": -0.69, "hydrogen_bonds_accepted": 0, "angle_from_the_leaving_atom": 106}, {"atoms": "W6–O8", "group": "O", "length_ang": 1.733, "bond_order": 1.67, "charge": -0.71, "hydrogen_bonds_accepted": 0, "angle_from_the_leaving_atom": 102}, {"atoms": "W6–O9", "group": "OH", "length_ang": 1.96, "bond_order": 0.7, "charge": -0.81, "hydrogen_bonds_accepted": 1, "angle_from_the_leaving_atom": 137}, {"atoms": "W6–O12", "group": "OH(P)", "length_ang": 2.817, "bond_order": 0.07, "charge": -0.88, "hydrogen_bonds_accepted": 0, "angle_from_the_leaving_atom": 73}, {"atoms": "W6–O16", "group": "OH₂", "length_ang": 2.441, "bond_order": 0.17, "charge": -0.71, "hydrogen_bonds_accepted": 1, "angle_from_the_leaving_atom": 75}]}, {"point": "intermediate 1", "what": "an intermediate with the bond whole, and a new group other than water on the metal", "molecules": "W₂H₁₁PO₁₄ + H₂O", "free_energy_at_25_C_kJ_per_mol": {"ωB97M-V": -18.1, "PBE0-D3(BJ)": -7.2, "r²SCAN-D4": -26.1, "LC-ωPBE-D3(BJ)": -24.3, "ωB97M-V in C-PCM": -39.5}, "energy_without_thermal_terms_by_ωB97M-V_kJ_per_mol": -103.2, "centre": "W6", "centre's_charge": 2.08, "centre's_neighbours": [{"atoms": "W6–O5", "group": "O(W), which leaves", "length_ang": 1.894, "bond_order": 0.8, "charge": -0.81, "hydrogen_bonds_accepted": 0}, {"atoms": "W6–O7", "group": "O", "length_ang": 1.732, "bond_order": 1.67, "charge": -0.68, "hydrogen_bonds_accepted": 1, "angle_from_the_leaving_atom": 102}, {"atoms": "W6–O8", "group": "O", "length_ang": 1.76, "bond_order": 1.5, "charge": -0.73, "hydrogen_bonds_accepted": 1, "angle_from_the_leaving_atom": 97}, {"atoms": "W6–O9", "group": "OH", "length_ang": 1.923, "bond_order": 0.8, "charge": -0.82, "hydrogen_bonds_accepted": 0, "angle_from_the_leaving_atom": 148}, {"atoms": "W6–O10", "group": "OH(P)", "length_ang": 2.55, "bond_order": 0.12, "charge": -0.85, "hydrogen_bonds_accepted": 0, "angle_from_the_leaving_atom": 76}, {"atoms": "W6–O17", "group": "OH₂", "length_ang": 2.281, "bond_order": 0.25, "charge": -0.72, "hydrogen_bonds_accepted": 0, "angle_from_the_leaving_atom": 77}]}, {"point": "saddle 2", "what": "Between the two ends of its descents, H22 moves from O12 to O18.", "unstable_mode_per_cm": "604i", "that_mode_mostly_changes": ["O18–H22", "O12–H22"], "free_energy_at_25_C_kJ_per_mol": {"ωB97M-V": -3.3, "PBE0-D3(BJ)": -14.4, "r²SCAN-D4": -26.7, "LC-ωPBE-D3(BJ)": -14.7, "ωB97M-V in C-PCM": -14.3}, "energy_without_thermal_terms_by_ωB97M-V_kJ_per_mol": -79.4, "centre": "W6", "centre's_charge": 2.07, "centre's_neighbours": [{"atoms": "W6–O5", "group": "O(W), which leaves", "length_ang": 1.945, "bond_order": 0.69, "charge": -0.83, "hydrogen_bonds_accepted": 0}, {"atoms": "W6–O7", "group": "O", "length_ang": 1.754, "bond_order": 1.52, "charge": -0.71, "hydrogen_bonds_accepted": 1, "angle_from_the_leaving_atom": 97}, {"atoms": "W6–O8", "group": "O", "length_ang": 1.724, "bond_order": 1.73, "charge": -0.66, "hydrogen_bonds_accepted": 0, "angle_from_the_leaving_atom": 101}, {"atoms": "W6–O9", "group": "OH", "length_ang": 1.92, "bond_order": 0.81, "charge": -0.81, "hydrogen_bonds_accepted": 0, "angle_from_the_leaving_atom": 150}, {"atoms": "W6–O12", "group": "OH(P)", "length_ang": 2.412, "bond_order": 0.17, "charge": -0.92, "hydrogen_bonds_accepted": 0, "angle_from_the_leaving_atom": 78}, {"atoms": "W6–O17", "group": "OH₂", "length_ang": 2.326, "bond_order": 0.23, "charge": -0.73, "hydrogen_bonds_accepted": 0, "angle_from_the_leaving_atom": 77}], "other_changing_bonds": [{"atoms": "O12–H22", "length_ang": 1.194, "bond_order": 0.42}, {"atoms": "O18–H22", "length_ang": 1.22, "bond_order": 0.4}]}, {"point": "intermediate 2", "what": "an intermediate with the bond whole, and a new group other than water on the metal", "molecules": "W₂H₁₁PO₁₄ + H₂O", "free_energy_at_25_C_kJ_per_mol": {"ωB97M-V": -47.9, "PBE0-D3(BJ)": -32.0, "r²SCAN-D4": -49.5, "LC-ωPBE-D3(BJ)": -54.3, "ωB97M-V in C-PCM": -81.6}, "energy_without_thermal_terms_by_ωB97M-V_kJ_per_mol": -131.7, "centre": "W6", "centre's_charge": 2.04, "centre's_neighbours": [{"atoms": "W6–O5", "group": "O(W), which leaves", "length_ang": 1.865, "bond_order": 0.91, "charge": -0.79, "hydrogen_bonds_accepted": 0}, {"atoms": "W6–O7", "group": "O", "length_ang": 1.74, "bond_order": 1.65, "charge": -0.72, "hydrogen_bonds_accepted": 0, "angle_from_the_leaving_atom": 102}, {"atoms": "W6–O8", "group": "O", "length_ang": 1.729, "bond_order": 1.7, "charge": -0.68, "hydrogen_bonds_accepted": 0, "angle_from_the_leaving_atom": 102}, {"atoms": "W6–O9", "group": "OH₂", "length_ang": 2.171, "bond_order": 0.36, "charge": -0.7, "hydrogen_bonds_accepted": 0, "angle_from_the_leaving_atom": 161}, {"atoms": "W6–O12", "group": "O(P)", "length_ang": 2.135, "bond_order": 0.36, "charge": -0.99, "hydrogen_bonds_accepted": 1, "angle_from_the_leaving_atom": 86}, {"atoms": "W6–O16", "group": "OH₂", "length_ang": 2.367, "bond_order": 0.19, "charge": -0.7, "hydrogen_bonds_accepted": 1, "angle_from_the_leaving_atom": 84}]}, {"point": "saddle 3", "what": "Between the two ends of its descents, H29 moves from O17 to O5.", "unstable_mode_per_cm": "693i", "that_mode_mostly_changes": ["O5–H29", "O17–H29"], "free_energy_at_25_C_kJ_per_mol": {"ωB97M-V": -15.6, "PBE0-D3(BJ)": -17.4, "r²SCAN-D4": -29.3, "LC-ωPBE-D3(BJ)": -25.8, "ωB97M-V in C-PCM": -32.7}, "energy_without_thermal_terms_by_ωB97M-V_kJ_per_mol": -84.0, "centre": "W6", "centre's_charge": 2.06, "centre's_neighbours": [{"atoms": "W6–O5", "group": "OH(W), which leaves", "length_ang": 2.317, "bond_order": 0.23, "charge": -0.83, "hydrogen_bonds_accepted": 0}, {"atoms": "W6–O7", "group": "O", "length_ang": 1.745, "bond_order": 1.58, "charge": -0.7, "hydrogen_bonds_accepted": 1, "angle_from_the_leaving_atom": 88}, {"atoms": "W6–O8", "group": "O", "length_ang": 1.727, "bond_order": 1.72, "charge": -0.67, "hydrogen_bonds_accepted": 0, "angle_from_the_leaving_atom": 168}, {"atoms": "W6–O9", "group": "OH", "length_ang": 1.915, "bond_order": 0.83, "charge": -0.8, "hydrogen_bonds_accepted": 0, "angle_from_the_leaving_atom": 80}, {"atoms": "W6–O13", "group": "O(P)", "length_ang": 1.998, "bond_order": 0.56, "charge": -0.94, "hydrogen_bonds_accepted": 0, "angle_from_the_leaving_atom": 81}, {"atoms": "W6–O16", "group": "OH₂", "length_ang": 2.295, "bond_order": 0.24, "charge": -0.72, "hydrogen_bonds_accepted": 0, "angle_from_the_leaving_atom": 78}], "other_changing_bonds": [{"atoms": "O5–H29", "length_ang": 1.203, "bond_order": 0.42}, {"atoms": "O17–H29", "length_ang": 1.215, "bond_order": 0.41}]}, {"point": "intermediate 3", "what": "an intermediate with the bond whole, and a new group other than water on the metal", "molecules": "W₂H₁₁PO₁₄ + H₂O", "free_energy_at_25_C_kJ_per_mol": {"ωB97M-V": -43.1, "PBE0-D3(BJ)": -21.1, "r²SCAN-D4": -40.0, "LC-ωPBE-D3(BJ)": -47.1, "ωB97M-V in C-PCM": -72.9}, "energy_without_thermal_terms_by_ωB97M-V_kJ_per_mol": -136.7, "centre": "W6", "centre's_charge": 2.07, "centre's_neighbours": [{"atoms": "W6–O5", "group": "OH(W), which leaves", "length_ang": 2.255, "bond_order": 0.27, "charge": -0.83, "hydrogen_bonds_accepted": 0}, {"atoms": "W6–O7", "group": "O", "length_ang": 1.746, "bond_order": 1.58, "charge": -0.7, "hydrogen_bonds_accepted": 1, "angle_from_the_leaving_atom": 92}, {"atoms": "W6–O8", "group": "O", "length_ang": 1.729, "bond_order": 1.72, "charge": -0.67, "hydrogen_bonds_accepted": 0, "angle_from_the_leaving_atom": 164}, {"atoms": "W6–O9", "group": "OH", "length_ang": 1.914, "bond_order": 0.83, "charge": -0.8, "hydrogen_bonds_accepted": 0, "angle_from_the_leaving_atom": 81}, {"atoms": "W6–O13", "group": "O(P)", "length_ang": 2.023, "bond_order": 0.52, "charge": -0.94, "hydrogen_bonds_accepted": 0, "angle_from_the_leaving_atom": 78}, {"atoms": "W6–O16", "group": "OH₂", "length_ang": 2.309, "bond_order": 0.23, "charge": -0.74, "hydrogen_bonds_accepted": 0, "angle_from_the_leaving_atom": 78}]}, {"point": "saddle 4", "what": "Between the two ends of its descents, W6–O5 breaks.", "unstable_mode_per_cm": "51i", "that_mode_mostly_changes": ["O5–W6"], "free_energy_at_25_C_kJ_per_mol": {"ωB97M-V": -11.8, "PBE0-D3(BJ)": 4.4, "r²SCAN-D4": -13.6, "LC-ωPBE-D3(BJ)": -16.4, "ωB97M-V in C-PCM": -24.2}, "energy_without_thermal_terms_by_ωB97M-V_kJ_per_mol": -102.7, "centre": "W6", "centre's_charge": 2.09, "centre's_neighbours": [{"atoms": "W6–O5", "group": "OH(W), which leaves", "length_ang": 3.04, "bond_order": 0.04, "charge": -0.8, "hydrogen_bonds_accepted": 1}, {"atoms": "W6–O7", "group": "O", "length_ang": 1.728, "bond_order": 1.72, "charge": -0.69, "hydrogen_bonds_accepted": 0, "angle_from_the_leaving_atom": 80}, {"atoms": "W6–O8", "group": "O", "length_ang": 1.724, "bond_order": 1.72, "charge": -0.68, "hydrogen_bonds_accepted": 0, "angle_from_the_leaving_atom": 174}, {"atoms": "W6–O9", "group": "OH", "length_ang": 1.925, "bond_order": 0.78, "charge": -0.8, "hydrogen_bonds_accepted": 1, "angle_from_the_leaving_atom": 71}, {"atoms": "W6–O10", "group": "O(P)", "length_ang": 1.962, "bond_order": 0.62, "charge": -0.93, "hydrogen_bonds_accepted": 0, "angle_from_the_leaving_atom": 77}, {"atoms": "W6–O15", "group": "OH₂", "length_ang": 2.265, "bond_order": 0.26, "charge": -0.73, "hydrogen_bonds_accepted": 0, "angle_from_the_leaving_atom": 82}]}, {"point": "the products' complex", "molecules": "WH₇PO₉ + WH₆O₆", "free_energy_at_25_C_kJ_per_mol": {"ωB97M-V": -35.1, "PBE0-D3(BJ)": -16.7, "r²SCAN-D4": -36.8, "LC-ωPBE-D3(BJ)": -40.1, "ωB97M-V in C-PCM": -70.6}, "energy_without_thermal_terms_by_ωB97M-V_kJ_per_mol": -114.0, "centre": "W6", "centre's_charge": 2.07, "centre's_neighbours": [{"atoms": "W6–O5", "group": "O(W), which leaves", "length_ang": 5.1, "bond_order": 0, "charge": -0.7, "hydrogen_bonds_accepted": 1}, {"atoms": "W6–O7", "group": "O", "length_ang": 1.746, "bond_order": 1.57, "charge": -0.71, "hydrogen_bonds_accepted": 1}, {"atoms": "W6–O8", "group": "O", "length_ang": 1.726, "bond_order": 1.72, "charge": -0.67, "hydrogen_bonds_accepted": 0}, {"atoms": "W6–O9", "group": "OH", "length_ang": 1.911, "bond_order": 0.84, "charge": -0.8, "hydrogen_bonds_accepted": 0}, {"atoms": "W6–O10", "group": "O(P)", "length_ang": 1.989, "bond_order": 0.58, "charge": -0.94, "hydrogen_bonds_accepted": 0}, {"atoms": "W6–O15", "group": "OH₂", "length_ang": 2.299, "bond_order": 0.25, "charge": -0.73, "hydrogen_bonds_accepted": 0}, {"atoms": "W6–O16", "group": "OH₂", "length_ang": 2.353, "bond_order": 0.21, "charge": -0.73, "hydrogen_bonds_accepted": 0}]}], "barrier": {"at_25_C_kJ_per_mol": {"ωB97M-V": 51.8, "PBE0-D3(BJ)": 43.1, "r²SCAN-D4": 46.7, "LC-ωPBE-D3(BJ)": 44.3, "ωB97M-V in C-PCM": 85.0}, "range_over_the_methods_kJ_per_mol": 41.9, "that_range_as_percent_of_ωB97M-V's_barrier": 81, "by_ωB97M-V_it_runs": "from the reactants' complex to saddle 2", "its_parts_by_ωB97M-V_kJ_per_mol": {"energy_in_a_vacuum": 111.9, "the_continuum": -56.6, "zero_point_energy": -6.7, "thermal_enthalpy": -4.7, "minus_T_times_entropy": 7.9}, "the_same_rise_by_the_structures'_B3LYP-D4_kJ_per_mol": 16.6}, "rates": [{"celsius": 25, "barrier_by_ωB97M-V_kJ_per_mol": 51.8, "log10_of_the_rate_per_second_with_1_mol_per_L_of_etchant": {"ωB97M-V": 3.7, "PBE0-D3(BJ)": 5.2, "r²SCAN-D4": 4.6, "LC-ωPBE-D3(BJ)": 5.0, "ωB97M-V in C-PCM": -2.1}}, {"celsius": 80, "barrier_by_ωB97M-V_kJ_per_mol": 53.4, "log10_of_the_rate_per_second_with_1_mol_per_L_of_etchant": {"ωB97M-V": 5.0, "PBE0-D3(BJ)": 6.3, "r²SCAN-D4": 5.8, "LC-ωPBE-D3(BJ)": 6.1, "ωB97M-V in C-PCM": 0.1}}, {"celsius": 160, "barrier_by_ωB97M-V_kJ_per_mol": 56.2, "log10_of_the_rate_per_second_with_1_mol_per_L_of_etchant": {"ωB97M-V": 6.2, "PBE0-D3(BJ)": 7.4, "r²SCAN-D4": 7.0, "LC-ωPBE-D3(BJ)": 7.1, "ωB97M-V in C-PCM": 2.2}}], "net_reaction": {"about": "That bond's reaction with the neutral reagent, between separate molecules in the continuum with no explicit water, each at 1 mol/L but for water, which is pure. Against eight measured equilibria, ωB97M-V's net reactions are 28 kJ/mol (109%) too favourable for the four in which HF replaces a borate's OH, and 6 (47%) off on average for the rest.", "smiles": "O=P(O)(O)O + [O]=[W](=[O])([OH])[O][W](=[O])(=[O])[OH] >> O=P(O)(O)[O][W](=[O])(=[O])[OH] + [O]=[W](=[O])([OH])[OH]", "free_energy_at_25_C_kJ_per_mol": {"ωB97M-V": 14.0, "PBE0-D3(BJ)": 14.7, "r²SCAN-D4": 15.7, "LC-ωPBE-D3(BJ)": 13.2, "CCSD(T)": 20.1, "ωB97M-V in C-PCM": 14.7}, "energy_without_thermal_terms_by_ωB97M-V_kJ_per_mol": 14.9}, "other_saddles_or_held_points": {"about": "These are the structures' own B3LYP-D4 energies, with no thermal terms, above the reactants' complex. None is on the paths above.", "list": [{"between": ["the reactants' complex", "intermediate 2"], "is_a_saddle": true, "energy_kJ_per_mol": 24.2, "changing_bonds_ang": ["W–O 3.00"]}, {"between": ["intermediate 2", "a side reaction's product"], "is_a_saddle": true, "energy_kJ_per_mol": 25.0, "changing_bonds_ang": ["W–O 3.02", "O–H 1.15", "O–H 1.28"]}, {"between": ["the products' complex", "intermediate 2"], "is_a_saddle": true, "energy_kJ_per_mol": 26.3, "changing_bonds_ang": ["O–W 3.13"]}]}, "starts_in_the_search": 9582, "doubts": ["Some of these results are doubtful; see the notes after them."], "series": ["MO₂(OH)–OMO₂OH, in which what changes is the element M", "WO₂(OH)–OWO₂OH with each etchant"], "structures_ang": {"the separate cluster": ["O -0.228 2.588 -0.839", "W -0.956 1.049 -1.123", "O -0.570 0.574 -2.736", "O -2.811 1.260 -0.918", "O -0.239 -0.227 0.076", "W 1.154 -0.671 1.278", "O 2.332 -1.953 0.576", "O 2.083 0.738 1.639", "O 0.449 -1.233 2.748", "H -3.438 0.774 -1.482", "H 2.223 -2.899 0.780"], "the reactants' complex": ["O 2.631 -0.065 -0.450", "W 1.391 -0.622 1.387", "O 0.476 -1.397 2.654", "O 1.444 1.076 1.835", "O -0.014 -0.456 0.101", "W -1.579 -1.084 -0.766", "O -0.961 -2.647 -1.240", "O 1.535 -2.600 0.179", "O -3.481 -1.396 -0.775", "O -0.100 2.568 0.310", "P 0.361 2.789 -1.185", "O 0.346 4.352 -1.429", "O -0.841 2.394 -2.095", "O 1.662 2.143 -1.485", "O -2.311 0.785 0.415", "O 3.127 -1.250 1.946", "O -1.497 -0.127 -2.236", "O -1.947 -1.890 1.388", "H 3.894 -1.059 1.383", "H -3.961 -1.654 0.027", "H 2.678 -0.753 -1.132", "H 1.048 4.844 -0.967", "H -1.080 1.412 -2.155", "H 1.809 -3.390 0.672", "H -1.636 1.496 0.449", "H 2.265 0.757 -0.892", "H 0.721 -2.837 -0.319", "H -3.125 1.190 0.075", "H 0.539 2.060 0.904", "H -1.164 -1.822 1.983", "H -2.231 -2.818 1.419"], "saddle 1": ["O -2.651 -2.434 1.868", "W -0.819 -2.070 1.361", "O -0.236 -1.481 2.902", "O -0.221 -3.694 1.272", "O 0.494 -1.213 0.228", "W 1.711 -0.847 -1.153", "O 1.745 -2.262 -2.140", "O 3.219 -0.867 -0.301", "O 2.085 0.639 -2.375", "O -0.936 1.958 -0.564", "P 0.412 2.541 -0.304", "O 1.401 1.518 0.345", "O 0.251 3.815 0.603", "O 1.175 3.012 -1.592", "O -1.757 -2.297 -0.739", "O -0.490 -0.327 -2.074", "O -1.847 -0.003 1.078", "O 1.092 0.908 2.749", "H -0.522 -0.196 -3.036", "H 1.726 0.539 -3.274", "H -2.725 -2.250 -0.786", "H 1.253 1.233 1.350", "H 1.070 4.296 0.823", "H -1.411 -1.607 -1.360", "H -3.130 -3.140 1.406", "H 1.618 2.226 -2.034", "H -0.803 0.518 -1.666", "H -2.795 -0.064 0.884", "H -1.485 0.704 0.484", "H 0.623 0.045 2.863", "H 1.953 0.799 3.182"], "intermediate 1": ["O -1.919 -2.785 -0.664", "W -1.522 -1.399 0.286", "O -0.762 -2.063 1.726", "O -1.259 -0.386 -3.637", "O 0.087 -0.815 -0.570", "W 1.604 0.150 -1.164", "O 1.519 -0.053 -2.882", "O 2.828 -1.005 -0.649", "O 2.639 1.768 -1.069", "O 1.462 0.722 1.317", "P 2.169 0.008 2.568", "O 2.693 0.928 3.594", "O 1.088 -0.946 3.185", "O 3.307 -0.834 1.894", "O -3.301 -1.037 0.938", "O -2.221 0.131 -1.267", "O -0.007 1.762 -1.068", "O -1.154 0.732 1.472", "H -1.403 -1.300 -3.929", "H 2.785 2.181 -0.203", "H 0.472 0.862 1.438", "H 3.179 -1.020 0.908", "H 0.419 -1.400 2.577", "H -0.293 -0.314 -3.492", "H -3.467 -0.289 1.532", "H -1.929 -0.103 -2.209", "H -3.174 0.314 -1.283", "H 0.117 2.538 -1.638", "H -0.927 1.436 -1.182", "H -1.576 1.515 1.078", "H -1.457 0.700 2.396"], "saddle 2": ["O 1.664 -1.653 1.376", "W 0.348 -1.109 2.462", "O 0.234 -2.203 3.822", "O 0.748 0.509 3.061", "O -1.291 -1.050 1.554", "W -2.264 -0.873 -0.120", "O -1.517 -2.236 -0.933", "O -3.816 -1.481 0.323", "O -2.826 0.187 -1.620", "O 1.097 -0.611 -2.392", "P 0.638 0.657 -1.757", "O -0.290 0.453 -0.522", "O -0.260 1.534 -2.726", "O 1.802 1.592 -1.301", "O 1.020 -2.662 -0.907", "O 3.272 0.382 0.407", "O -2.810 1.085 1.012", "O -0.198 2.110 1.228", "H 2.726 -0.366 0.758", "H -2.194 0.743 -2.107", "H 1.183 -1.872 -1.546", "H -0.201 1.298 0.317", "H 0.027 1.577 -3.656", "H 1.318 -2.328 0.012", "H 0.005 -2.662 -0.873", "H 2.443 1.135 -0.631", "H 4.050 -0.034 0.004", "H -3.414 1.655 0.507", "H -2.053 1.655 1.259", "H 0.299 2.911 0.990", "H 0.261 1.656 2.000"], "intermediate 2": ["O -3.131 -2.274 1.081", "W -1.291 -2.339 0.500", "O -0.445 -2.383 2.029", "O -1.317 -3.992 -0.019", "O 0.187 -1.684 -0.575", "W 1.387 -0.551 -1.445", "O 1.523 -1.305 -3.007", "O 2.877 -0.922 -0.648", "O 2.268 1.230 -2.319", "O 2.399 2.860 -0.282", "P 1.417 2.167 0.601", "O 0.742 0.954 -0.075", "O 0.268 3.205 0.966", "O 2.059 1.682 1.941", "O -2.290 -1.590 -1.438", "O -0.567 0.411 -2.372", "O -1.571 -0.040 0.846", "O 1.131 -0.387 3.139", "H -0.556 0.517 -3.338", "H 1.805 1.592 -3.093", "H -3.211 -1.300 -1.339", "H 0.652 -0.139 3.944", "H -0.394 2.891 1.608", "H -1.803 -0.847 -1.862", "H -3.499 -1.439 1.411", "H 2.399 1.983 -1.658", "H -0.809 1.278 -2.002", "H -0.759 0.441 0.547", "H -1.676 0.183 1.784", "H 0.560 -1.057 2.692", "H 1.646 0.852 2.383"], "saddle 3": ["O -0.751 1.701 3.343", "W 0.522 1.501 2.176", "O 2.049 1.680 2.977", "O 0.426 2.825 0.860", "O 0.410 -0.222 1.451", "W -1.533 -1.195 0.647", "O -2.282 0.381 0.691", "O -2.787 -2.231 0.067", "O -1.638 -1.723 2.485", "O 0.305 -1.277 -3.398", "P 0.722 -0.978 -1.897", "O 1.373 0.427 -1.970", "O -0.596 -0.900 -1.092", "O 1.666 -1.996 -1.337", "O -0.140 2.324 -2.703", "O -0.071 -2.962 0.591", "O 2.535 -1.302 1.060", "O -1.778 2.727 -0.554", "H -0.432 2.922 0.341", "H -1.099 -1.214 3.113", "H -0.179 -2.111 -3.538", "H 0.765 1.214 -2.268", "H 2.405 -1.632 0.124", "H -0.781 2.516 -1.975", "H 0.353 3.148 -2.839", "H 0.379 -3.146 1.432", "H 0.638 -2.874 -0.089", "H 2.659 -2.087 1.621", "H 1.459 -0.792 1.300", "H -2.111 1.895 -0.135", "H -2.490 3.381 -0.484"], "intermediate 3": ["O -1.688 1.653 2.236", "W -0.068 1.714 1.614", "O 0.942 1.390 2.979", "O 0.249 3.606 1.468", "O -0.120 -0.136 0.853", "W -1.742 -1.426 -0.038", "O -2.550 -0.037 -0.722", "O -2.692 -2.769 -0.568", "O -2.398 -1.331 1.758", "O 1.061 -1.364 -3.560", "P 0.727 -0.647 -2.194", "O 0.036 0.700 -2.633", "O -0.310 -1.526 -1.464", "O 2.000 -0.421 -1.450", "O 1.768 1.712 0.231", "O -0.290 -3.009 0.810", "O 2.052 -1.713 0.915", "O -1.004 2.059 -0.541", "H -0.371 4.183 0.996", "H -2.232 -0.489 2.221", "H 0.294 -1.623 -4.102", "H -0.258 1.291 -1.887", "H 2.814 -1.614 1.505", "H 1.884 2.526 -0.284", "H 1.898 0.955 -0.399", "H -0.568 -3.374 1.665", "H 0.649 -2.712 0.925", "H 2.302 -1.346 0.034", "H 0.729 -0.630 0.992", "H -1.772 1.428 -0.625", "H -1.343 2.948 -0.734"], "saddle 4": ["O 3.059 0.279 -0.402", "W 1.123 1.538 -0.187", "O -0.439 2.206 0.301", "O 1.412 2.286 -1.716", "O 0.426 -0.188 -0.773", "W -2.023 -1.409 0.550", "O -1.698 -2.608 -0.652", "O -3.359 -2.026 1.447", "O -0.479 -1.746 1.651", "O -2.790 -0.070 -0.661", "P -2.620 0.704 -2.010", "O -3.788 0.640 -2.909", "O -2.322 2.199 -1.597", "O -1.330 0.111 -2.697", "O -1.941 0.521 1.733", "O 1.193 0.394 1.826", "O 1.468 -2.606 -0.036", "O 2.360 2.597 0.829", "H 2.396 -2.647 0.245", "H 0.226 -2.256 1.179", "H 2.472 2.421 1.777", "H 3.106 -0.301 -1.181", "H -1.623 2.296 -0.888", "H -1.564 0.441 2.626", "H -1.408 1.225 1.271", "H 2.061 0.044 2.082", "H 0.565 -0.372 1.863", "H -0.575 -0.057 -2.052", "H 1.333 -3.376 -0.610", "H 0.883 -1.048 -0.602", "H 3.875 0.808 -0.406"], "the products' complex": ["O -3.496 2.298 -1.102", "W -2.767 0.760 -0.771", "O -1.284 1.423 0.340", "O -4.245 -0.428 -1.081", "O -1.862 0.401 -2.223", "W 1.855 -1.648 0.604", "O 0.312 -1.600 1.420", "O 1.881 -3.189 -0.174", "O 3.051 -2.064 2.035", "O 1.252 -0.565 -0.951", "P 1.514 0.777 -1.695", "O 0.607 0.758 -2.974", "O 1.004 1.916 -0.729", "O 2.945 0.977 -2.040", "O 3.828 -1.027 -0.398", "O 2.228 0.499 1.491", "O -2.095 -1.136 0.325", "O -3.840 0.846 1.301", "H -4.990 -0.426 -0.459", "H 3.148 -1.449 2.780", "H -3.591 0.119 1.896", "H -0.373 0.623 -2.775", "H 0.077 1.757 -0.329", "H 4.550 -0.807 0.213", "H 3.743 -0.268 -1.032", "H 3.164 0.743 1.589", "H 1.815 1.238 1.002", "H -1.193 -1.290 0.708", "H -2.428 -1.984 -0.008", "H -3.676 1.665 1.800", "H -1.135 1.080 1.235"]}, "notes_on_the_results": {"doubts": ["For saddle 1: the surface is so flat that the vibrations don't confirm it as a saddle.", "The structures' own method gives a barrier 35 kJ/mol lower, so ωB97M-V's own saddle may lie elsewhere."]}, "run_times": ["search by a learned potential (OrbMol-v2) plus a model of solvation (31 atoms): 668 s on 32 vCPUs (AMD EPYC).", "convergence of saddles, with the descents to their ends, by B3LYP-D4 in C-PCM water, in PySCF, 13 runs (31 atoms): 370 to 8,557 s each on 16 vCPUs (AMD EPYC, Intel Xeon).", "relaxation of the lowest candidates by B3LYP-D4 in C-PCM water, in PySCF, 12 runs (31 atoms): 192 to 1,598 s each on 16 vCPUs (AMD EPYC, Intel Xeon).", "search by a learned potential (OrbMol-v2) plus a model of solvation, 6 runs (11 to 31 atoms): 97 to 2,050 s each on 16 vCPUs (AMD EPYC, Intel Xeon).", "vibrations by B3LYP-D4 in C-PCM water, in PySCF, 9 runs (31 atoms): 1,396 to 3,393 s each on 32 vCPUs (AMD EPYC, Intel Xeon).", "def2-TZVPD single points in PySCF, in four functionals in SMD water, and in ωB97M-V also in C-PCM and a vacuum, 18 runs (31 atoms): 838 to 1,414 s each on 16 vCPUs (AMD EPYC, Intel Xeon).", "relaxation of the lowest candidates by B3LYP-D4 in C-PCM water, in PySCF, 4 runs (11 to 20 atoms): 146 to 675 s each on 8 vCPUs (AMD EPYC, Intel Xeon).", "vibrations by B3LYP-D4 in C-PCM water, in PySCF, 4 runs (11 to 20 atoms): 156 to 352 s each on 16 vCPUs (AMD EPYC, Intel Xeon).", "def2-TZVPD single points in PySCF, in four functionals in SMD water, and in ωB97M-V also in C-PCM and a vacuum, 6 runs (7 to 20 atoms): 119 to 511 s each on 4 vCPUs (AMD EPYC, Intel Xeon).", "search by a learned potential (OrbMol-v2) plus a model of solvation, 2 runs (7 to 8 atoms): 144 to 161 s each on 4 vCPUs (AMD EPYC).", "relaxation of the lowest candidates by B3LYP-D4 in C-PCM water, in PySCF, 2 runs (7 to 8 atoms): 66 to 78 s each on 4 vCPUs (AMD EPYC).", "vibrations by B3LYP-D4 in C-PCM water, in PySCF, 2 runs (7 to 8 atoms): 67 to 79 s each on 4 vCPUs (AMD EPYC)."]}